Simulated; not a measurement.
{"formula": "LaAu4Ga4", "space_group": "P4_2/nmc", "property": "orbital make-up of the electronic states", "method": {"name": "r²SCAN, with Löwdin's projections of the states", "program": "our DFT code", "known_error": "In our tests on 61 crystals, our DFT code and VASP agreed within 0.05 eV on a centre and 1 point on a share nine times in ten, but another choice of orbitals often changes a share by 10 to 60% of itself, and typically moves a centre by 0.1 eV, or by 0.3 for an early metal's d and 0.7 for a metal's p."}, "notes": ["Our DFT code projects the states on free atoms' orbitals, made orthogonal by Löwdin's method, and our own script averages over energy, so counts and shares are approximate.", "A shell's centre is the mean energy of the middle 80% of its filled states, over all its element's atoms, and its marks are the means around their 10% and 90% points. Its count includes its share of the bonds, so a formally empty shell has one too.", "Energies are from the Fermi level, and states are counted down to −12 eV, or −17 for La 5d, Ga 4s and Ga 4p. A shell may have gaps between its marks, so its centre is a mean and needn't be a level. Weight in a distant band can pull a mark far out, and the centre too.", "Densities of states are of both spins, and are converged to about 5%, except beside narrow peaks and in dips. Those at the Fermi level are averaged over about 0.1 eV, so beside a steep edge they take in its tail.", "The rest of the states lies in shells that aren't named, such as most elements' outer s, or in no orbital, as between the atoms. Most metals' empty p shells aren't projected on, so their neighbours' counts and shares take in part of that weight.", "The d shell of La is wide enough to take in part of the neighbours' states, so its weight in the filled states and at the Fermi level can be too high.", "The f shell of La is empty in the free atom, so its count is mixed in from other states, and its weight in the filled states and at the Fermi level depends much on the projection.", "These states are calculated without spin–orbit coupling, which would split Au 5d."], "structure": {"origin_choice": 2, "cell": {"a": 6.309, "c": 8.862}, "sites": [["La", "2a", 0.75, 0.25, 0.75], ["Au", "8g", 0.25, 0.0285, 0.5666], ["Ga", "8g", 0.25, 0.0302, 0.8584]], "relaxed_in": "r²SCAN", "starting_structure": "a calculated one from the Alexandria database"}, "values": {"filled_shells": {"La 5d": {"electrons_per_atom": 2.0, "centre_eV": -2.53, "lower_mark_eV": -7.2, "upper_mark_eV": -0.2}, "La 4f": {"electrons_per_atom": 0.2, "centre_eV": -1.84, "lower_mark_eV": -5.6, "upper_mark_eV": -0.1}, "Au 5d": {"electrons_per_atom": 9.5, "centre_eV": -5.24, "lower_mark_eV": -6.6, "upper_mark_eV": -3.7}, "Ga 4s": {"electrons_per_atom": 1.2, "centre_eV": -6.79, "lower_mark_eV": -9.8, "upper_mark_eV": -1.6}, "Ga 4p": {"electrons_per_atom": 2.3, "centre_eV": -3.73, "lower_mark_eV": -7.9, "upper_mark_eV": -0.5}}, "states_at_the_fermi_level_per_eV_per_atom": 0.4, "mean_states_per_eV_per_atom_in_ranges_from_the_fermi_level": {"−1.5 to 0 eV": 0.38, "−0.3 to 0 eV": 0.43, "0 to 0.3 eV": 0.34, "0 to 1.5 eV": 0.5}, "shares_at_the_fermi_level_percent": {"Ga 4p": 44, "La 5d": 24, "Au 5d": 11, "Ga 4s": 7, "La 4f": 4, "the rest": 10}, "states_at_the_fermi_level_per_eV_per_atom_of_its_element": {"La 5d": 0.86, "La 4f": 0.14, "Au 5d": 0.1, "Ga 4s": 0.067, "Ga 4p": 0.4}}, "ground_state": {"method": "r²SCAN", "program": "our DFT code", "energy_above_hull_meV_per_atom": 55, "magnetic_order": "none"}, "notes_on_the_results": {"notes": ["Within 1.5 eV of the Fermi level the density of states, per eV and atom and averaged over about 0.1 eV, is highest (3.16) at the upper end of that range. Within 1.5 eV of the Fermi level it is lowest (0.19) at +0.65 eV."]}, "run_times": {"this_property": ["Our DFT code, r²SCAN single point with density of states (18 atoms, 144 k-points, 968-point k-mesh for the density of states): 68 s on 16 vCPUs (Intel Xeon)."]}}